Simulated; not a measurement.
{"formula": "BaSn2S5", "space_group": "Pccn", "property": "Seebeck coefficient against doping and temperature", "of": {"carriers": "holes"}, "method": {"name": "Boltzmann equation at a constant relaxation time, on HSE06's bands with spin–orbit coupling, as our own script fitted them to its levels and r²SCAN's", "program": "The DFT code and BoltzTraP2 26.3.1", "known_error": "In our only tests with gaps over 1 eV in r²SCAN, on three oxides and TiCoSb, whose gaps reach 2.2 eV, it fell short of all 14 measured coefficients, typically by a third."}, "notes": ["BoltzTraP2 interpolated the bands from 105 k-points that symmetry leaves distinct, and misses further points near the edges by about 7 meV.", "Each mass is that of one parabolic band with as many holes and the same conductivity or Seebeck coefficient.", "The values without an axis are for grains of all orientations side by side.", "While one sign of carrier conducts, the coefficient depends on how the relaxation time changes with energy, and not on its length. The second set of values has scattering in proportion to the density of states, which in doped crystals missed measurements by more, nearly always falling short, and sometimes had the wrong sign.", "The highest power factor is sought among the dopings of 10¹⁷ to 10²¹ per cm³ that give the coefficient the carriers' own sign, and leave the Fermi level within 0.5 eV of the gap.", "Doping only moves the Fermi level in the static crystal's bands, which is crude at 10²¹ per cm³. Phonon drag and polarons are left out, and whether the crystal can be so doped or so heated isn't calculated.", "The remaining notes are on the crystal's structure and ground state.", "The gap in r²SCAN+rVV10 is typically 20 to 30% too narrow, by our tests."], "structure": {"cell": {"a": 6.673, "b": 10.693, "c": 11.352}, "sites": [["Ba", "4c", 0.25, 0.25, 0.1979], ["Sn", "8e", 0.2463, 0.5597, 0.4716], ["S", "4d", 0.25, 0.75, 0.3438], ["S", "8e", 0.0499, 0.5287, 0.6505], ["S", "8e", 0.0708, 0.1357, 0.4364]], "relaxed_in": "r²SCAN+rVV10", "starting_structure": "a measured one from the Crystallography Open Database"}, "values": {"net_doping_per_cm3": [1e+18, 1e+19, 1e+20, 1e+21], "seebeck_coefficient_microvolt_per_K": {"300 K": [701, 503, 306, 121], "600 K": [757, 558, 360, 160], "900 K": [786, 587, 389, 189]}, "seebeck_coefficient_with_scattering_by_density_of_states_microvolt_per_K": {"300 K": [640, 442, 253, 108], "600 K": [733, 535, 338, 146], "900 K": [768, 569, 371, 173]}, "seebeck_coefficient_by_axis_microvolt_per_K": {"a": {"300 K": [709, 511, 315, 128], "600 K": [762, 564, 365, 164], "900 K": [789, 590, 392, 191]}, "b": {"300 K": [695, 497, 300, 112], "600 K": [749, 551, 352, 152], "900 K": [778, 580, 381, 182]}, "c": {"300 K": [693, 495, 300, 118], "600 K": [758, 559, 361, 164], "900 K": [792, 593, 395, 197]}}, "conductivity_over_relaxation_time_1e18_per_ohm_m_s": {"300 K": [0.011, 0.11, 1.1, 8.7], "600 K": [0.0077, 0.077, 0.76, 6.7], "900 K": [0.0058, 0.058, 0.58, 5.2]}, "conductivity_over_relaxation_time_by_axis_1e18_per_ohm_m_s": {"a": {"300 K": [0.014, 0.14, 1.4, 12], "600 K": [0.011, 0.11, 1.0, 9.5], "900 K": [0.0082, 0.082, 0.81, 7.4]}, "b": {"300 K": [0.012, 0.12, 1.1, 9.1], "600 K": [0.0079, 0.079, 0.77, 6.7], "900 K": [0.0058, 0.058, 0.57, 5.1]}, "c": {"300 K": [0.0066, 0.066, 0.64, 5.1], "600 K": [0.0045, 0.045, 0.45, 3.9], "900 K": [0.0035, 0.035, 0.35, 3.2]}}, "fermi_level_below_the_valence_band_top_eV": {"300 K": [-0.15, -0.09, -0.03, 0.05], "600 K": [-0.36, -0.24, -0.12, 0.02], "900 K": [-0.58, -0.4, -0.22, -0.03]}, "conductivity_mass_in_electron_masses": {"300 K": [2.6, 2.6, 2.7, 3.2], "600 K": [3.7, 3.7, 3.7, 4.2], "900 K": [4.8, 4.8, 4.9, 5.4]}, "seebeck_mass_in_electron_masses": {"300 K": [5.0, 5.0, 5.0, 4.5], "600 K": [3.8, 3.8, 3.8, 3.4], "900 K": [3.2, 3.2, 3.2, 2.9]}, "highest_power_factor_over_relaxation_time_1e10_W_per_m_K2_s": {"300 K": 15, "600 K": 18, "900 K": 19}, "doping_at_that_power_factor_per_cm3": {"300 K": 5e+20, "600 K": 7e+20, "900 K": 9e+20}, "seebeck_coefficient_at_that_power_factor_microvolt_per_K": {"300 K": 178, "600 K": 194, "900 K": 196}, "gap_of_these_bands_eV": 2.5}, "ground_state": {"method": "r²SCAN+rVV10", "program": "dft", "energy_above_hull_meV_per_atom": 6, "magnetic_order": "none"}, "notes_on_the_results": {"notes": ["The bands are r²SCAN's, corrected by a fit to HSE06's own levels at 47 k-points. Near the edges the fit misses a point that is left out of it by about 8 meV, on average.", "The bands have a gap of 2.50 eV, against a gap of 1.99 eV in r²SCAN with spin–orbit coupling.", "Within 0.3 eV of their top, the valence bands have maxima at a point near k = (0, 0, 0.39) (2 valleys), at a point near k = (0.15, 0.36, 0) (4 valleys, 0.01 eV lower), at the zone-boundary point k = (0, 0.5, 0) (one valley, 0.03 eV lower), at the zone-boundary point k = (0.5, 0.5, 0) (one valley, 0.09 eV lower) and further off at other points. Here k is in the reciprocal axes of the conventional cell. Near the valence band's top the fit misses one of HSE06's own levels by 36 meV, so a valley there may be only the fit's, and the holes' masses and coefficients may be well off. Valleys with a barrier of under 15 meV between them count as one."]}, "run_times": {"this_property": ["r²SCAN single point (32 atoms, 12 k-points): 22 s on 4 vCPUs (AMD EPYC).", "r²SCAN single point (32 atoms, 54 k-points): 13 s on 16 vCPUs (AMD EPYC).", "r²SCAN single point with band energies, 3 runs (32 atoms, 12 k-points): from 9 s (bands at 7 k-points) to 22 s (bands at 48 k-points) on 16 vCPUs (AMD EPYC), summing to 45 s.", "r²SCAN+SOC single point with band energies, 7 runs (32 atoms, 12 k-points): from 25 s (bands at 5 k-points) to 83 s (bands at 23 k-points) on 16 vCPUs (AMD EPYC), summing to 7.5 min.", "Gaussian-process model of a hybrid's correction to the bands, 4 runs: 2 to 3 s each on 4 vCPUs (AMD EPYC), summing to 9 s.", "HSE06+SOC single point with band energies, 7 runs (32 atoms, 8 k-points, bands at 6 k-points, light settings): 5.6 to 9.0 min each on 16 vCPUs (AMD EPYC), summing to 52 min.", "BoltzTraP2, band interpolation and Boltzmann transport (32 atoms, 30 bands, 105 irreducible k-points): 5 s on 4 vCPUs (AMD EPYC).", "BoltzTraP2, band interpolation and search for valleys (32 atoms, 30 bands, 105 irreducible k-points): 3 s on 4 vCPUs (AMD EPYC).", "Together these used 16 vCPU-hours."]}}